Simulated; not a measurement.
{"formula": "Cr2ZrO7", "space_group": "Pnnm", "property": "Bader charges", "method": {"name": "r²SCAN+U (U = 1 eV on Cr), with Bader's analysis of the density", "program": "our DFT code", "known_error": "In our tests on over 100 crystals, our DFT code's and VASP's mean charges of an element differed by 0.01 e in the median, and by about 0.3 e at most, in perchlorates, where our DFT code's match a calculation with all the electrons."}, "notes": ["Sites are numbered by element in the order of the structure's list, and are given only where an element's atoms differ by 0.05 e or more.", "A Bader charge is not an oxidation state: in a salt it's usually smaller, and in an alloy it also counts how the atoms share the space.", "Our own script averages the atoms' charges, and gives any maximum of the density on a bond between two like atoms of a non-metal or metalloid to those atoms.", "Electrons between the atoms, as in an electride, count as an atom's unless the density has a maximum there.", "The remaining notes are on the crystal's structure and ground state.", "r²SCAN+U can choose the wrong magnetic order, or give one to a crystal that really has none."], "caution": "The crystal's structure or ground state is in some doubt; see the notes after the results.", "structure": {"cell": {"a": 7.205, "b": 8.91, "c": 5.695}, "sites": [["Cr", "4g", 0.1949, 0.3885, 0], ["Zr", "2a", 0, 0, 0], ["O", "2c", 0, 0.5, 0], ["O", "4g", 0.1279, 0.209, 0], ["O", "8h", 0.1823, 0.9272, 0.2584]], "relaxed_in": "r²SCAN+U (U = 1 eV on Cr)", "starting_structure": "a calculated one from the Open Quantum Materials Database"}, "values": {"mean_charges_e": {"Cr": 2.17, "Zr": 2.75, "O": -1.01}, "charges_of_unlike_sites_e": {"O1": -0.95, "O2": -1.02, "O3": -1.02}, "mean_basin_volumes_Å3": {"Cr": 7.9, "Zr": 10.3, "O": 18.1}}, "ground_state": {"method": "r²SCAN+U", "program": "our DFT code", "energy_above_hull_meV_per_atom": 119, "magnetic_order": "ferromagnetic"}, "notes_on_the_results": {"notes": ["The basins leave out 16% of the cell, where the density is under 0.001 electrons per bohr³.", "The remaining notes are on the crystal's structure and ground state.", "The gap depends on the magnetic order: on the k-points of the final runs in r²SCAN+U, an order with opposed spins at +5.0 meV per Cr has a gap of about 0.4 eV, where the given order has none.", "The crystal comes out as a metal with its U, which suits insulators: a U favours moments, and an order of charges or orbitals that would open a gap can be missed."]}, "run_times": {"this_property": ["Our DFT code, r²SCAN+U single point with Bader charges (20 atoms, 384 k-points, spin-polarised): 73 s on 16 vCPUs (AMD EPYC)."]}}